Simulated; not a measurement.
{"formula": "Sr2Mg3Zn", "space_group": "R-3m", "property": "plasma frequency and Fermi velocity", "method": {"name": "r²SCAN", "program": "The DFT code and BoltzTraP2 26.3.1", "known_error": "In our tests on 28 metals, its plasma frequencies missed the measured ones by 13% in the median and were mostly too high, most of all in the magnets Fe and FeSn, at 1.7 and 2.6 times the measured."}, "notes": ["BoltzTraP2 interpolated the bands from 891 irreducible k-points. The sums over the Fermi surface are at 300 K, without spin–orbit coupling. The plasma frequency is Drude's, unscreened. All electrons are taken to have one mean free path λ, which isn't calculated. Correlations that make electrons heavier are left out."], "values": {"plasma_frequency_eV": 4.49, "rms_fermi_velocity_1e5_m_per_s": 5.35, "resistivity_times_mean_free_path_1e-16_ohm_m2": 14.7, "lowest_plasma_frequency_eV": 4.46, "highest_plasma_frequency_eV": 4.56, "resistivity_times_mean_free_path_along_best_axis_1e-16_ohm_m2": 14.5, "resistivity_times_mean_free_path_along_worst_axis_1e-16_ohm_m2": 14.8}, "structure": {"cell": {"a": 6.259, "c": 15.341}, "sites": [["Sr", "6c", 0, 0, 0.3735], ["Mg", "9d", 0.5, 0, 0.5], ["Zn", "3a", 0, 0, 0]], "relaxed_in": "r²SCAN", "starting_structure": "a calculated one from the Alexandria database"}, "ground_state": {"method": "r²SCAN", "program": "dft", "energy_above_hull_meV_per_atom": 41, "magnetic_order": "none"}, "notes_on_the_results": {"notes": ["The plasma frequency is 4.46 eV in the ab plane and 4.56 along c, with a root mean square of 4.49. On their own k-mesh, these sums have 0.78 states per eV and atom at the Fermi level.", "The resistivity times λ is 14.8 × 10⁻¹⁶ Ω m² in the ab plane and 14.5 along c, with a harmonic mean of 14.7."]}, "run_times": {"this_property": ["r²SCAN single point with band energies, 2 runs (6 atoms, 320 k-points): 9 s (bands at 49 k-points) and 15 s (bands at 146 k-points) on 4 vCPUs (Intel Xeon).", "r²SCAN single point with band energies, 5 runs (6 atoms, 320 k-points): from 9 s (bands at 320 k-points) to 14 s (bands at 891 k-points) on 16 vCPUs (AMD EPYC), summing to 57 s.", "BoltzTraP2, band interpolation and Boltzmann transport, 4 runs (6 atoms, 6 bands): from 7 s (146 irreducible k-points) to 9 s (891 irreducible k-points) on 4 vCPUs, summing to 32 s.", "Together these used 19 vCPU-minutes."]}}